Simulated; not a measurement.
{"material": "amorphous Si₃₈Ba₃₅B₂₇ oxide", "nominal_atomic_percent": {"B": 10.74, "Ba": 13.92, "O": 60.24, "Si": 15.11}, "how_its_cells_were_made": "The learned potential PET-MAD-S 1.6 cooled 6 melts of about 99 atoms (starting temperature 4100 to 4500 K) at 110 to 120 K/ps, with its pressure corrected to DFT's, to 45% of their starting temperature, and then to 300 K in a few ps. VASP, in r²SCAN+rVV10 without spin, then relaxed each glass's atoms and volume at 0 K. Springs kept the hot anions from pairing. So fast a quench leaves more disorder than a real glass has, and the composition may really crystallise or unmix.", "caution": "Some of these results are doubtful; see the notes after them.", "cell": "Number 5 of 6. One cell's values scatter about the glass's.", "atoms_in_the_cell": {"B": 12, "Ba": 14, "O": 62, "Si": 15}, "structure": {"method": "A learned potential's quench, last relaxed in r²SCAN+rVV10 by our DFT code.", "cubic_cell_side_angstrom": 11.494, "positions_angstrom": {"B": [[4.5, 4.09, 4.24], [6.82, 10.9, 0.11], [2.04, 7.2, 5.69], [9.95, 4.98, 11.15], [8.44, 10.44, 5.69], [10.52, 4.34, 1.87], [9.01, 2.66, 5.99], [0.75, 5.21, 1.86], [7.75, 6.81, 4.24], [2.69, 6.46, 7.72], [7.94, 6.37, 10.97], [8.84, 5.1, 5.53]], "Ba": [[2.01, 3.38, 6.62], [10.36, 8.69, 11.35], [5.11, 7.79, 10.18], [6.27, 8.43, 2.2], [6.08, 2.3, 6.75], [10.96, 8.14, 3.7], [0.16, 0.61, 3.8], [5.5, 6.61, 6.38], [7.16, 3.79, 2.28], [3.05, 2.87, 1.29], [9.35, 1.52, 9.15], [1.48, 9.64, 8.39], [2.88, 10.37, 0.9], [10.57, 5.94, 8.02]], "O": [[9.98, 3.71, 3.03], [9.54, 4.32, 0.8], [5.91, 11.16, 8.37], [7.05, 1.99, 4.25], [1.5, 9.91, 3.78], [2.91, 7.78, 4.75], [9.34, 6.15, 10.75], [1.99, 3.88, 10.41], [8.67, 11.21, 4.58], [7.08, 5.43, 10.44], [6.67, 6.16, 3.74], [8.17, 6.28, 5.58], [11.04, 4.61, 10.46], [5.7, 10.21, 0.21], [0.84, 7.65, 6.02], [6.79, 2.83, 9.64], [8.75, 4.25, 8.75], [6.2, 4.77, 7.96], [7.55, 7.45, 0.12], [6.34, 8.51, 7.93], [8.36, 7.87, 3.74], [4.57, 0.49, 5.19], [10.05, 0.57, 0.28], [2.61, 6.09, 6.35], [10.21, 5.17, 5.23], [4.47, 4.04, 5.5], [3.63, 7.8, 1.0], [10.18, 10.26, 2.17], [4.64, 1.31, 9.96], [11.02, 5.78, 2.18], [10.23, 2.56, 5.33], [1.98, 1.03, 5.63], [1.98, 5.76, 1.82], [1.79, 6.6, 10.88], [4.13, 5.42, 10.37], [3.62, 0.62, 7.65], [0.42, 3.91, 1.52], [9.47, 9.71, 6.24], [0.66, 10.73, 10.82], [10.8, 11.08, 8.08], [0.99, 8.21, 1.27], [0.88, 3.76, 4.38], [8.03, 10.38, 0.68], [3.34, 7.53, 8.11], [8.29, 3.89, 5.8], [7.01, 0.65, 10.99], [4.56, 4.13, 3.0], [2.98, 10.08, 6.03], [2.05, 5.54, 8.54], [0.26, 1.92, 10.55], [0.2, 3.32, 8.37], [6.33, 11.12, 3.34], [4.18, 9.83, 3.7], [8.47, 0.91, 2.34], [3.94, 0.73, 2.56], [5.59, 2.68, 0.57], [7.18, 10.44, 6.24], [10.4, 8.5, 8.55], [1.09, 0.91, 1.36], [8.34, 10.22, 8.57], [3.63, 10.3, 9.64], [8.53, 1.73, 6.78]], "Si": [[10.81, 3.83, 4.44], [0.22, 0.6, 0.05], [3.24, 0.21, 6.11], [9.82, 9.85, 7.88], [0.51, 3.38, 9.92], [2.15, 7.18, 0.92], [2.61, 5.39, 10.11], [4.43, 11.49, 8.99], [9.2, 11.26, 1.42], [7.21, 4.39, 9.14], [2.8, 9.4, 4.51], [4.75, 11.41, 3.64], [6.9, 9.98, 7.8], [7.6, 0.62, 3.71], [5.97, 1.91, 10.74]]}}, "density": {"method": "The volume that VASP's r²SCAN+rVV10 gave after the learned potential's quench.", "known_error": "It was 4% from the measured density (root mean square) in 45 oxide glasses and dense films.", "g_per_cm3": 3.79}, "thermal_conductivity": {"method": "Calculated by the harmonic theory of Allen and Feldman, in r²SCAN+rVV10 without spin, by our plane-wave PAW DFT code. That relaxed the cell's atoms again at its volume, to 0.003 eV/Å, and found its force constants by perturbation theory, at 500 eV and Γ. They were interpolated to 4×4×4 wavevectors, with the long-ranged forces of the Born charges. A mode's diffusivity sums its couplings to the others by the heat flux, and we gave that sum's delta function a Gaussian's standard deviation of 1.3 meV, which is four spacings of the lower half of the modes. The modes have Bose–Einstein statistics, and the structure is frozen at every temperature. Anharmonicity, the long free paths of sound waves, any electrons' heat and a film's interfaces are left out.", "known_error": "It usually reads low, and it failed its check on films. For about 55 bulk oxide glasses at room temperature, it gave a median 0.8 of the measured value, and 0.65 to 1.1 for eight in ten. About a quarter of those were measured as diffusivities, which we multiplied by our own heat capacities. For 19 oxide and nitride films the median was 0.8 too, but that range was 0.5 to 1.6, and it predicted the changes between one laboratory's films no better than assuming none. In–Zn and In–Ga–Zn oxides read 0.45 to 0.75, and no oxide of Hf or Zr could be checked. Other temperatures are nearly unchecked, and the cold values can be much lower still, as Si₃N₄'s was at 100 K.", "at_300_k_w_per_m_k": 0.426, "along_x_y_and_z_at_300_k_w_per_m_k": [0.433, 0.383, 0.463], "by_temperature_w_per_m_k": {"100 K": 0.276, "150 K": 0.337, "200 K": 0.377, "250 K": 0.405, "300 K": 0.426, "400 K": 0.457, "500 K": 0.477, "600 K": 0.491}}, "dielectric_response": {"method": "Perturbation theory in r²SCAN+rVV10 by our DFT code, on a shifted 2×2×2 mesh, with the ions' part from the harmonic modes at Γ. One soft mode can dominate that part in a cell.", "known_error": "These weren't themselves checked against measurements. In 356 oxide cells both constants were a median 2% above those of a method in VASP, whose static constant erred by about 25% against measured oxides. That one was 1.6 to 1.8 times too high for five of nine films with much La or Zr, and only 0.4 to 0.6 of the four highest measured constants, those of Nb₂O₅, SrTa₂O₆, LaLuO₃ and a bismuth borate.", "electronic_dielectric_constant": 2.68, "static_dielectric_constant": 8.51, "mean_born_charges_e": {"B": 2.03, "Ba": 2.64, "O": -1.73, "Si": 3.08}}, "notes_on_the_results": {"caution": ["In this cell, as last relaxed in r²SCAN+rVV10 by our DFT code, boron has only two neighbours within 2 Å at 1 of 12 sites. The learned potential's fast quench often leaves such atoms, which a real glass needn't have. In r²SCAN+rVV10, cells with them typically have a harmonic mode at 1,800 to 2,100 cm⁻¹, which cells without them lack."]}, "run_times": ["r²SCAN+rVV10 relaxation, perturbation theory with a field and Allen–Feldman sums in our DFT code (103 atoms): 552 s on 16 vCPUs (AMD EPYC)."]}